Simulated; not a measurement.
{"what": "Modifying a surface, as before an etch: added F, on bare AlN(10-10)", "coverage": "12 F atoms in the cell, which is 13.0 per nm², or 2 for each (1×1) cell of the unreconstructed face", "series": "The coverage changes, through 2, 4, 6, 8, 12 and 18 in the cell.", "method": "Plane-wave PAW DFT in our DFT code, with a smooth cutoff centred on 570 eV, a Γ-centred 2×2 mesh, a dipole correction, and Gaussian smearing of 0.02 eV, extrapolated to zero. Slabs and gases were relaxed in r²SCAN+rVV10. RPBE, rev-vdW-DF2 and HSE06 are single points on the r²SCAN+rVV10 structures and lattice, and of those only rev-vdW-DF2 has dispersion. The cell keeps the untreated lattice, so a modified layer can be strained. Energies have no zero-point, thermal or spin–orbit terms, and none is a barrier. Each slab's energy had a search for lower electronic states, spin-polarised ones included (a lighter one in HSE06). Each gas is the lowest of a few shapes, in each functional's own lowest spin, which needn't be the measured ground state.", "starting_surface": "Al₄₈N₄₈, over 92.6 Å². The slab was cut from the bulk crystal, with 4 bilayers and a bare, relaxed back. The lowest 2 are held.", "search": "Basin hopping with short anneals, on the learned potentials PET-MAD-XS and PET-MAD-S (1.6), which have no spin, tried 13,460 structures, with the added atoms on the surface, in its bonds and beneath it. From the lowest, 400 more were tried on another learned potential. In at least one round the lowest there didn't count, as part of its layer had come off or stood too high. The lowest structures on like materials, at a neighbouring coverage (after a further search) and with other added elements were also tried here, first on a learned potential. The structure shown was missed by this coverage's own search, and found by a further search from a neighbouring coverage's lowest. The surface's own atoms could move, but none was added or lost. A structure didn't count if a molecule had come off, if two like added atoms had bonded, if one lay among the held atoms, or if it stood over 6 Å above the starting top. DFT calculated 24 of them and relaxed 9, with PET-MAD-S choosing the optimiser's steps. DFT ranked them without spin, apart from the few that had a search for lower states, and then tried 10 of the others again with spin. The lowest in this cell needn't be the real surface's form, nor one that it can reach.", "known_errors": "This surface's values haven't been checked against measurements. On elemental metals, r²SCAN+rVV10 overbound 14 measured adatoms by a mean 12% of their bonds (0.41 eV), and RPBE erred by 5%. Against nine measured enthalpies of reactions among main-group gases, the bare electronic energies were off by a mean 2% (0.16 eV) in r²SCAN+rVV10, 8% in RPBE, 5% in rev-vdW-DF2 and 2% in HSE06. Against four of tungsten's fluorides, which also lack spin–orbit coupling, r²SCAN+rVV10 overbound by a mean 7% (0.9 eV). Removal energies haven't been checked against measurements, and aren't etch rates. They can jump by several eV between coverages, with how well the hole heals. Of about 1,600 whose remaining atoms another calculation also reached, a fifth were over 10% lower with the rest in its lowest known form. RPBE's removal energies can be far below the others'. In one test each on Si, TiN and HfO₂, relaxing the slabs in RPBE at its own volume raised them by 1, 5 and 19% (up to 0.65 eV), which closed under a fifth of that difference. A second search, twice as hard and from another seed, ended over 0.05 eV a cell above or below the first in 3 of 78 plain overlayers, and in 33 of 76 rebuilt layers. Those 33 differed by a median 3% of the mean reaction energy (0.04 eV), and four by over 10%. On the same structures and one k-point, VASP differed from our DFT code by a mean 0.7% in both 173 reaction energies (0.01 eV) and 100 removal energies (0.03 eV). Lower structures can still have been missed. A rebuilt layer's shift of levels depends on the structure that its search ended in, which all the methods share. In 76 such layers a second search moved it by a mean 22% (0.24 eV) in r²SCAN+rVV10, and by up to 2 eV, with a change of sign. It moved 78 plain overlayers' shifts by a mean 4%, and seven of those by 0.05 to 0.5 eV.", "doubts": ["Some of these results are doubtful; see the notes after them."], "lowest_structure_in_r²SCAN+rVV10": "Back bonds broken in the cell: 14. Added atoms that lie beneath a neighbour: 0. Atoms other than H, N, O, S and halogens that lie over 1.2 Å from the starting places that they best match: 3 Al (up to 3.9 Å; 3 lifted by over 1.5 Å, and at most 2.1). New bonds among the surface's own atoms: 3 N–N and 3 Al–N. DFT also reached a lower structure, which doesn't count, as N₂ had come off it. The lowest that doesn't count lies 0.17 eV a cell below this one (under 1% of the first reaction's size). Formed, and still on the surface: 1 N₃.", "reaction_energies_eV (negative is downhill)": [{"reaction": "1/2 F₂(g) → F(surface)", "mean_from_the_starting_surface": {"r²SCAN+rVV10": -4.13, "RPBE": -3.7, "rev-vdW-DF2": -3.92, "HSE06": -3.98}, "methods_on_its_sign": "they agree", "mean_from_8_to_12_in_the_cell": {"r²SCAN+rVV10": -3.6, "RPBE": -3.15, "rev-vdW-DF2": -3.41, "HSE06": -3.43}}, {"reaction": "F(g) → F(surface)", "mean_from_the_starting_surface": {"r²SCAN+rVV10": -4.99, "RPBE": -4.68, "rev-vdW-DF2": -5.1, "HSE06": -4.75}, "methods_on_its_sign": "they agree"}, {"reaction": "HF(g) → F(surface) + 1/2 H₂(g)", "mean_from_the_starting_surface": {"r²SCAN+rVV10": -1.32, "RPBE": -1.0, "rev-vdW-DF2": -1.21, "HSE06": -1.07}, "methods_on_its_sign": "they agree"}], "taking_off_an_atom": {"about": "The energy to take one atom of the surface into the gas, alone or with ligands from within 5 Å. PET-MAD-S ranked up to 12 unlike atoms that have enough within that reach, mostly with only their own and the nearest others, and DFT relaxed what the easiest of those left behind. That had no further search, so each value is an upper bound on its reaction's energy in this cell. A lone atom was taken from a modified site. Bonds and moves are net changes, since a like atom can drop into the hole. Only these products were tried.", "from_this_surface": [{"leaves_as": "AlF₃(g)", "its_unpaired_electrons_in_r²SCAN+rVV10": 0, "energy_eV": {"r²SCAN+rVV10": 4.04, "RPBE": 2.41, "rev-vdW-DF2": 3.44, "HSE06": 3.34}, "methods_on_the_sign": "they agree", "bonds_cut": {"Al–N": 1, "Al–F": 4}, "net_bonds_gained_by_the_rest": {"Al–F": 1}, "its_ligands": "It had 3 of its 3 ligands, but by the net change it left 1 of those behind, and took 1 from other atoms.", "atoms_tried": 8, "largest_move_of_the_rest_Å": 1.14, "doubts": ["Some of these results are doubtful; see the notes after them."], "with_the_rest_in_its_lowest_known_form": {"about": "Another calculation reached a lower structure of the remaining atoms, by taking AlF₃ off the surface with added F (12 in the cell), in another structure of that surface. Getting there from this one may take several hops, which weren't calculated.", "energy_eV": {"r²SCAN+rVV10": 3.85, "RPBE": 2.2, "rev-vdW-DF2": 3.24, "HSE06": 3.12}, "doubts": ["Some of these results are doubtful; see the notes after them."], "notes_on_the_results": {"doubts": ["Its relaxation ended with a force of 0.33 eV/Å."]}}, "notes_on_the_results": {"doubts": ["Its relaxation ended with a force of 0.35 eV/Å."]}}]}, "the_modified_layer": {"about": "All in r²SCAN+rVV10, as means over each group. For the surface's own atoms, two numbers are the values before and after the modification. Bonds are judged by distance. A back bond joins two of the starting surface's atoms, other than H and terminal groups, and counts as broken once it's 25% longer, its N is within 1.2 Å of another, or another atom has gone into it. ICOHP (more negative for a stronger covalent bond, and not a bond energy) and the bond order ICOBI come from our DFT code's own, still provisional projection, and compare only between bonds of the same elements. Bader's charges are left out where their basins are in doubt. Löwdin's depend on the projection, and show only trends.", "added_atoms": [{"atoms": "8 F, bonded to 2 Al", "height_over_those_Å": 0.65, "Bader_charge_e": -0.91, "Löwdin_charge_e": -0.45, "F–Al": {"length_Å": 1.817, "range_Å": [1.73, 1.9], "ICOHP_eV": -5.0, "ICOBI": 0.38}}, {"atoms": "4 F, bonded to 1 Al", "height_over_those_Å": 0.85, "Bader_charge_e": -0.88, "Löwdin_charge_e": -0.53, "F–Al": {"length_Å": 1.654, "range_Å": [1.63, 1.68], "ICOHP_eV": -7.67, "ICOBI": 0.63}}], "lowest_and_highest_added_atom_over_the_starting_top_Å": [-1.09, 2.9], "mean_distance_to_the_nearest_like_added_atom_Å": {"F": 2.66}, "the_surface's_atoms": [{"atoms": "7 Al, bonded to 1 F of the added atoms", "rise_Å": 0.04, "Bader_charge_e": [2.47, 2.53], "change_of_Löwdin_charge_e": 0.09, "back_bonds_an_atom": {"before": 3.6, "kept": 3.0, "broken": 0.6}, "kept_back_bonds": {"to": "N", "length_Å": [1.852, 1.862], "ICOHP_eV": [-5.98, -5.89], "ICOBI": [0.679, 0.636]}}, {"atoms": "1 Al, bonded to 2 F of the added atoms", "rise_Å": 0.01, "Bader_charge_e": [2.5, 2.54], "change_of_Löwdin_charge_e": 0.17, "back_bonds_an_atom": {"before": 4.0, "kept": 3.0, "broken": 1.0}, "kept_back_bonds": {"to": "N", "length_Å": [1.895, 1.955], "ICOHP_eV": [-5.48, -5.33], "ICOBI": [0.582, 0.567]}}, {"atoms": "1 lifted Al, bonded to 3 F of the added atoms", "rise_Å": 2.13, "Bader_charge_e": [2.43, 2.59], "change_of_Löwdin_charge_e": 0.38, "back_bonds_an_atom": {"before": 3.0, "kept": 0.0, "broken": 3.0, "new": {"N": 1.0}}}, {"atoms": "2 lifted Al, bonded to 4 F of the added atoms", "rise_Å": 2.07, "Bader_charge_e": [2.43, 2.6], "change_of_Löwdin_charge_e": 0.33, "back_bonds_an_atom": {"before": 3.0, "kept": 0.0, "broken": 3.0, "new": {"N": 1.0}}}], "broken_back_bonds_in_the_cell": 14}, "levels_eV": {"about": "The edges are the highest filled and lowest empty levels on the mesh, from the vacuum over the top face. The whole slab's are often states of its untreated back, so the upper half's take only levels with a third or more of their weight above about the starting slab's middle, and can jump by 1 eV or more as a level crosses that share. They are a thin slab's, which may be surface states, and aren't the bulk's ionisation energy or electron affinity.", "edges": {"r²SCAN+rVV10": {"before": {"whole_slab": [-5.83, -2.68], "upper_half": [-5.83, -2.68]}, "after": {"whole_slab": [-5.43, -4.32], "upper_half": [-5.44, -4.17]}}, "HSE06": {"before": {"whole_slab": [-6.3, -2.43], "upper_half": [-6.3, -2.43]}, "after": {"whole_slab": [-6.38, -4.21], "upper_half": [-6.38, -3.38]}}}, "rise_of_the_vacuum_level_over_the_held_atoms'_potential": {"r²SCAN+rVV10": 1.74, "RPBE": 1.74, "rev-vdW-DF2": 1.67, "HSE06": 1.9}}, "other_structures": {"others_that_r²SCAN+rVV10_relaxed_to_within_0.01_to_0.2_eV_a_cell": 1, "some_with_other_sites_or_bonds (which needn't be the next lowest)": [{"r²SCAN+rVV10_energy_above_this_one_eV_a_cell": 0.62, "added_atoms": "7 F bonded to 2 Al; 5 F bonded to 1 Al. Broken bonds of the surface's own: 14. New ones: 6."}, {"r²SCAN+rVV10_energy_above_this_one_eV_a_cell": 0.91, "added_atoms": "6 F bonded to 1 Al; 6 F bonded to 2 Al. Broken bonds of the surface's own: 16. New ones: 6."}, {"r²SCAN+rVV10_energy_above_this_one_eV_a_cell": 1.22, "added_atoms": "6 F bonded to 1 Al; 5 F bonded to 2 Al; 1 F bonded to 2 Al, with at least one of those over 0.6 Å above it. Broken bonds of the surface's own: 15. New ones: 8."}]}, "structure": {"about": "Relaxed in r²SCAN+rVV10, in Cartesian Å, and without its 48 deepest atoms.", "cell": [[10.556, 0.0, 0.0], [-4.685, 8.773, 0.0], [0.0, 0.0, 28.0]], "added": ["F 0.64 0.13 13.76", "F 7.76 4.12 13.74", "F 3.60 0.69 13.51", "F 5.65 2.25 13.44", "F 2.15 2.18 12.67", "F 8.07 1.51 12.60", "F -2.09 7.32 12.60", "F 4.09 3.94 12.60", "F 1.09 8.31 12.47", "F -0.98 4.77 10.83", "F 2.08 6.33 10.76", "F 4.60 4.44 9.77"], "others": ["Al 7.08 2.99 12.78", "Al 1.95 0.33 12.78", "N 5.51 6.25 12.73", "Al 3.97 2.27 12.67", "N 5.11 6.87 11.88", "N 4.73 7.59 10.95", "N 4.38 1.65 10.94", "Al 0.60 8.74 10.94", "N 7.06 3.14 10.94", "N 1.71 0.18 10.91", "Al -2.15 7.26 10.82", "Al 8.06 1.51 10.79", "N 1.39 4.00 10.74", "Al 0.48 5.63 10.10", "N -0.41 7.40 10.08", "Al 2.72 1.48 10.08", "Al 5.46 2.86 10.05", "Al 0.08 0.10 10.04", "Al 8.02 4.45 10.01", "N 6.90 0.26 10.00", "Al 3.14 7.45 9.97", "N -3.20 6.10 9.96", "N 9.60 1.57 9.94", "N 1.84 3.20 9.88", "Al -0.76 8.00 8.28", "N 3.02 0.95 8.27", "Al -3.52 6.60 8.26", "N 3.42 6.79 8.25", "Al -1.16 2.19 8.25", "N 8.48 3.87 8.25", "N 5.74 2.43 8.24", "N -4.41 8.27 8.23", "N 0.66 5.34 8.22", "Al 6.64 0.76 8.20", "Al 4.31 5.14 8.13", "Al 1.53 3.69 8.09", "Al -1.01 5.14 7.35", "Al 1.38 0.73 7.34", "Al 4.10 2.18 7.34", "Al 1.74 6.60 7.34", "Al 4.52 8.08 7.34", "N 0.86 8.27 7.33", "Al 6.85 3.67 7.33", "N 5.95 5.34 7.32", "N -1.87 6.81 7.31", "N 3.22 3.88 7.30", "N 8.28 0.95 7.30", "N 0.47 2.40 7.30"]}, "notes_on_the_results": {"doubts": ["Its relaxation ended with a force of 0.51 eV/Å."]}, "run_times": ["r²SCAN+rVV10 relaxation of the starting surface in our DFT code, with other functionals' single points (96 atoms): 544 s on 16 vCPUs (Intel Xeon).", "r²SCAN+rVV10 relaxations of a gas in our DFT code, with other functionals' single points, 5 runs (1 to 4 atoms): 29 to 1,851 s each on 8 vCPUs (AMD EPYC).", "relaxations with the treatment undone, on the learned potential PET-MAD-S (1.6): 17 s on 16 vCPUs (Intel Xeon 6975P-C).", "HSE06 single points in our DFT code, from r²SCAN+rVV10's states (96 atoms): 525 s on 32 vCPUs (AMD EPYC 9755).", "basin hopping on the learned potentials PET-MAD-XS and PET-MAD-S (1.6), 5 runs (108 atoms): 2,096 to 3,086 s each on 16 vCPUs (AMD EPYC, Intel Xeon).", "random changes to structures, with no calculation, 2 runs: 8 s each on 4 vCPUs (AMD EPYC, Intel Xeon).", "relaxations with a learned potential, and not DFT, 7 runs (108 atoms): 1 to 49 s each on one shared H100.", "r²SCAN+rVV10 relaxations of a coverage's candidates in our DFT code, with other functionals' single points, 4 runs (108 atoms): 2,104 to 6,820 s each on 16 vCPUs (AMD EPYC, Intel Xeon, Intel Xeon 6975P-C).", "r²SCAN+rVV10 relaxations of the surfaces that products leave behind, in our DFT code, with other functionals' single points (104 atoms): 2,695 s on 16 vCPUs (AMD EPYC 9755).", "HSE06 single points in our DFT code, from r²SCAN+rVV10's states (104 atoms): 77 s on one H100."]}